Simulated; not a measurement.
{"subject": "A step of wet etching: the Si–N bond of Si(NH₂)₃–NHSi(CH₃)₃, attacked in water by water, helped by H₃PO₄, with 3 further water molecules", "context": "The cluster is a free molecule that stands for one site of SiCN, with no lattice to hold it. The etchant is met in hot phosphoric acid. Clusters and etchants are crossed systematically, so this needn't be a workable etch, and one step's rate isn't a film's etch rate.", "cluster_smiles": "C[Si](C)(C)[NH:2][Si:1](N)(N)N", "etchant_smiles": "[OH2:3].OP(O)(O)=O", "numbered_atoms": "1 is the centre, 2 leaves it, and 3 or an atom like it attacks. Protons on N, O, S and halogens are free to move, so the names are of the starting forms.", "total_charge": 0, "method": {"search": "A learned potential (OrbMol-v2), with a correction for the solvent that we fitted to DFT, searched at random for the complexes, intermediates and saddles, with protons passing directly or by way of the other molecules. It kept only paths on which the named etchant breaks the named bond, though a water may bind the centre too, and which leave the cluster's other bonds whole. So an attack by another of the molecules, on another bond or on a capping group may be faster. Most of that search ran on a quicker network that we taught to copy the potential, which then refined the lowest. All structures are closed shells, so no path by way of radicals, or of the solid's own electrons and holes, was searched.", "structures_and_vibrations": "B3LYP-D4 in PySCF, in a C-PCM continuum of water with SMD's radii (but at least 2 Å for metals), then converged the lowest candidates, followed each saddle downhill to both its ends by relaxations in short steps, and gave the vibrations, by differences of its forces. Its basis is def2-SVP on H to F, and def2-TZVP on heavier atoms without the main groups' f functions, with diffuse functions on N, chalcogens and halogens. Every structure, vibration and energy here is from DFT or beyond. ", "energies": "Final energies are single points by PySCF, in the def2-TZVPD basis with density fitting, in SMD's continuum of water at 25 °C, with SMD18's radii for Br and I and at least 2 Å for each metal. Elements past Kr have def2's scalar-relativistic core potentials, and there is no other relativity, no spin–orbit coupling and no counterpoise correction. The second continuum is C-PCM, with 1.2 times the van der Waals radii (1.32 Å for H, and at least 2.4 Å for metals) and no surface tensions. The values in a vacuum are on the same structures. There most ions with two or more negative charges don't bind their last electrons, which only the basis holds in. CCSD(T) is a composite estimate of its basis limit in a vacuum, with ωB97M-V's solvation energy added: Hartree–Fock in quadruple zeta, MP2's correlation extrapolated from triple and quadruple zeta (both by PySCF), and Psi4's DLPNO-CCSD(T) less its local MP2 in triple zeta, with its normal cut-offs, but for a tight one on pairs and looser ones on triples. The bases are jun-cc-pV(n+d)Z for H, B to F and Al to Cl, cc-pwCVnZ for the d block, and aug-cc-pwCVnZ less its highest diffuse shell for the heavier p block, with core potentials from Cu on. The d block's outer cores and the heavier p block's d shells are correlated, and other cores are frozen. On 14 small reactions of ours, the local approximation was 0.014 eV (0.6% of their mean size) from canonical CCSD(T) on average, and at most 0.04 eV (3%), and bound every complex a little too weakly.", "charges_and_bond_orders": "Charges, Wiberg's bond orders (both in intrinsic atomic orbitals) and frontier levels are ωB97M-V's in SMD. Atoms are numbered by their lines in that point's own structure, and angles are in degrees.", "free_energies": "A free energy adds to each method's energy the zero-point and thermal terms of a rigid rotor and harmonic oscillator, with Grimme's free-rotor entropy for soft modes, at 1 mol/L. Each state is the lowest arrangement that was found for it, with no symmetry number or entropy of conformers, so values are for one bond. Changes of conformer and of hydrogen bonds, the moves of protons away from an intermediate's centre or within the reactants' and products' complexes, and a metal's uptake of water are all taken to be fast.", "barriers_and_rates": "The barrier is the largest rise in free energy along the path, from the separate reactants, their complex, or any intermediate that is reached before that rise's top. B3LYP-D4, with estimated thermal terms, judges which minima off the path are so reached. But where such a minimum seemed deep enough to raise the barrier, and its way in lay within about 30 kJ/mol of that top, ωB97M-V at 25 °C settles it for all methods. Every method's barrier is along the path that is lowest by ωB97M-V, which needn't be its own lowest. Rates are Eyring's, with no tunnelling or recrossing. The continuum is that of pure water at 25 °C at every temperature, which is a rough stand-in for a hot or concentrated bath, and its own entropy is counted in the energy. Bringing molecules together costs a gas's entropy here, so a barrier from the separate reactants probably grows too fast with temperature, by roughly 15 kJ/mol in 100 K, and these rates give no reliable activation energy. One sort of minimum off the path doesn't count towards the barrier: one with another of the molecules on its centre, if breaking the named bond from there was found to be clearly easier than returning to the path."}, "known_errors": "These calculations missed their check against measurements, in every method. On 31 measured rates of molecules in water, ωB97M-V's barriers are 13 kJ/mol (17%) off on average, which is over a hundredfold in rate. It orders 49 of 53 clearly different pairs of molecules' rates rightly, but its differences are about as far off as the measured ones are large. Against 19 etch rates of Si, Ge and their compounds, each taken as one site's barrier, it's 27 kJ/mol (30%) off, and orders only 16 of 21 clear pairs rightly, so it doesn't predict selectivities. Its 22 activation energies are 30 kJ/mol (51%) too low on average. No molecule tested an oxidation, fluoride's attack on Si, or any bond of Si or Ge but Si–O, and nothing tested HfO₂, ZrO₂, a low-k film or any III–V compound but AlN. For Si–N bonds, ωB97M-V's barriers are 38 kJ/mol (40%) too low on average against six etch rates of silicon nitride, and they wrongly make it faster than silica in dilute HF. Water's own path also runs in such a bath, so a barrier above water's doesn't mean that this etchant slows the step. In our own tests, three new searches in place of the one, with an earlier and less thorough way of following them up, moved 102 barriers by 4 kJ/mol (6%) on average, 13 of them by over 10, and by at most 26. Converging and vibrating the structures again in a triple-zeta basis on every atom moved 21 smaller cases' barriers by 1.2 kJ/mol (1.4%) on average, and by at most 4. The forces leave out the grid's response. Adding it, on a finer grid, moved 34 structures' free energies by 0.3 kJ/mol on average (0.4% of a typical barrier), and by at most 3.", "separate_reactants": {"about": "The zero of every level is the cluster alone at 1 mol/L, and the etchant together with its waters at 1 mol/L, each in the continuum.", "cluster": {"centre": "Si6", "centre's_charge": 1.73, "centre's_neighbours": [{"atoms": "Si6–N5", "group": "NH(Si), which leaves", "length_ang": 1.723, "bond_order": 0.77, "charge": -1.18, "hydrogen_bonds_accepted": 0}, {"atoms": "Si6–N7", "group": "NH₂", "length_ang": 1.727, "bond_order": 0.8, "charge": -1.05, "hydrogen_bonds_accepted": 0, "angle_from_the_leaving_atom": 104}, {"atoms": "Si6–N8", "group": "NH₂", "length_ang": 1.724, "bond_order": 0.79, "charge": -1.05, "hydrogen_bonds_accepted": 0, "angle_from_the_leaving_atom": 105}, {"atoms": "Si6–N9", "group": "NH₂", "length_ang": 1.725, "bond_order": 0.8, "charge": -1.06, "hydrogen_bonds_accepted": 0, "angle_from_the_leaving_atom": 121}], "highest_filled_eV": -9.007, "lowest_empty_eV": 0.826}, "etchant_with_its_waters": {"molecules": "H₃PO₄ + 4 H₂O", "highest_filled_eV": -11.133}}, "mechanism": "associative: the centre takes a new group, and the bond breaks afterwards", "lowest_path_found": [{"point": "the reactants' complex", "molecules": "Si₂C₃H₁₇N₄⁺ + H₂PO₄⁻ + 4 H₂O", "free_energy_at_25_C_kJ_per_mol": {"ωB97M-V": -21.0, "PBE0-D3(BJ)": -31.6, "r²SCAN-D4": -27.0, "LC-ωPBE-D3(BJ)": -29.5, "ωB97M-V in C-PCM": -3.2}, "energy_without_thermal_terms_by_ωB97M-V_kJ_per_mol": -94.5, "centre": "Si6", "centre's_charge": 1.77, "centre's_neighbours": [{"atoms": "Si6–N5", "group": "NH(Si), which leaves", "length_ang": 1.687, "bond_order": 0.87, "charge": -1.17, "hydrogen_bonds_accepted": 0}, {"atoms": "Si6–N7", "group": "NH₂", "length_ang": 1.691, "bond_order": 0.87, "charge": -1.04, "hydrogen_bonds_accepted": 0, "angle_from_the_leaving_atom": 111}, {"atoms": "Si6–N8", "group": "NH₃", "length_ang": 1.842, "bond_order": 0.55, "charge": -0.8, "hydrogen_bonds_accepted": 0, "angle_from_the_leaving_atom": 105}, {"atoms": "Si6–N9", "group": "NH₂", "length_ang": 1.72, "bond_order": 0.81, "charge": -1.02, "hydrogen_bonds_accepted": 1, "angle_from_the_leaving_atom": 115}]}, {"point": "saddle 1", "what": "Between the two ends of its descents, Si6–O10 forms.", "unstable_mode_per_cm": "94i", "that_mode_mostly_changes": ["Si6–O10"], "free_energy_at_25_C_kJ_per_mol": {"ωB97M-V": 2.4, "PBE0-D3(BJ)": -3.7, "r²SCAN-D4": -3.9, "LC-ωPBE-D3(BJ)": -4.3, "ωB97M-V in C-PCM": 16.3}, "energy_without_thermal_terms_by_ωB97M-V_kJ_per_mol": -74.6, "centre": "Si6", "centre's_charge": 1.73, "centre's_neighbours": [{"atoms": "Si6–N5", "group": "NH(Si), which leaves", "length_ang": 1.7, "bond_order": 0.8, "charge": -1.19, "hydrogen_bonds_accepted": 0}, {"atoms": "Si6–N7", "group": "NH₃", "length_ang": 1.908, "bond_order": 0.49, "charge": -0.78, "hydrogen_bonds_accepted": 0, "angle_from_the_leaving_atom": 99}, {"atoms": "Si6–N8", "group": "NH₂", "length_ang": 1.699, "bond_order": 0.87, "charge": -1.03, "hydrogen_bonds_accepted": 0, "angle_from_the_leaving_atom": 119}, {"atoms": "Si6–N9", "group": "NH₂", "length_ang": 1.752, "bond_order": 0.75, "charge": -0.98, "hydrogen_bonds_accepted": 1, "angle_from_the_leaving_atom": 113}, {"atoms": "Si6–O10", "group": "OH₂", "length_ang": 2.292, "bond_order": 0.21, "charge": -0.74, "hydrogen_bonds_accepted": 0, "angle_from_the_leaving_atom": 90}]}, {"point": "intermediate 1", "what": "an adduct", "molecules": "Si₂C₃H₁₉N₄O⁺ + H₂PO₄⁻ + 3 H₂O", "free_energy_at_25_C_kJ_per_mol": {"ωB97M-V": -10.9, "PBE0-D3(BJ)": -20.0, "r²SCAN-D4": -22.1, "LC-ωPBE-D3(BJ)": -24.1, "ωB97M-V in C-PCM": 15.3}, "energy_without_thermal_terms_by_ωB97M-V_kJ_per_mol": -98.3, "centre": "Si6", "centre's_charge": 1.7, "centre's_neighbours": [{"atoms": "Si6–N5", "group": "NH(Si), which leaves", "length_ang": 1.761, "bond_order": 0.72, "charge": -1.13, "hydrogen_bonds_accepted": 1}, {"atoms": "Si6–N7", "group": "NH₂", "length_ang": 1.767, "bond_order": 0.73, "charge": -0.98, "hydrogen_bonds_accepted": 1, "angle_from_the_leaving_atom": 119}, {"atoms": "Si6–N8", "group": "NH₂", "length_ang": 1.711, "bond_order": 0.84, "charge": -1.04, "hydrogen_bonds_accepted": 0, "angle_from_the_leaving_atom": 121}, {"atoms": "Si6–N9", "group": "NH₃", "length_ang": 1.95, "bond_order": 0.46, "charge": -0.76, "hydrogen_bonds_accepted": 0, "angle_from_the_leaving_atom": 92}, {"atoms": "Si6–O17", "group": "OH₂", "length_ang": 1.928, "bond_order": 0.4, "charge": -0.71, "hydrogen_bonds_accepted": 0, "angle_from_the_leaving_atom": 90}]}, {"point": "saddle 2", "what": "Between the two ends of its descents, H28 moves from O13 to N5 and H36 moves from O10 to O11.", "unstable_mode_per_cm": "846i", "that_mode_mostly_changes": ["N5–H28", "O13–H28"], "free_energy_at_25_C_kJ_per_mol": {"ωB97M-V": -2.8, "PBE0-D3(BJ)": -18.2, "r²SCAN-D4": -22.1, "LC-ωPBE-D3(BJ)": -17.7, "ωB97M-V in C-PCM": 15.6}, "energy_without_thermal_terms_by_ωB97M-V_kJ_per_mol": -83.9, "centre": "Si6", "centre's_charge": 1.71, "centre's_neighbours": [{"atoms": "Si6–N5", "group": "NH(Si), which leaves", "length_ang": 1.798, "bond_order": 0.64, "charge": -1.07, "hydrogen_bonds_accepted": 1}, {"atoms": "Si6–N7", "group": "NH₂", "length_ang": 1.708, "bond_order": 0.85, "charge": -1.03, "hydrogen_bonds_accepted": 0, "angle_from_the_leaving_atom": 119}, {"atoms": "Si6–N8", "group": "NH₂", "length_ang": 1.739, "bond_order": 0.79, "charge": -1.0, "hydrogen_bonds_accepted": 1, "angle_from_the_leaving_atom": 114}, {"atoms": "Si6–N9", "group": "NH₃", "length_ang": 2.017, "bond_order": 0.42, "charge": -0.76, "hydrogen_bonds_accepted": 0, "angle_from_the_leaving_atom": 90}, {"atoms": "Si6–O10", "group": "OH₂", "length_ang": 1.845, "bond_order": 0.46, "charge": -0.73, "hydrogen_bonds_accepted": 0, "angle_from_the_leaving_atom": 92}], "other_changing_bonds": [{"atoms": "N5–H28", "length_ang": 1.36, "bond_order": 0.36}, {"atoms": "O10–H36", "length_ang": 1.047, "bond_order": 0.6}, {"atoms": "O11–H36", "length_ang": 1.454, "bond_order": 0.23}, {"atoms": "O13–H28", "length_ang": 1.165, "bond_order": 0.47}]}, {"point": "intermediate 2", "what": "an adduct", "molecules": "Si₂C₃H₁₉N₄O⁺ + H₂PO₄⁻ + 3 H₂O", "free_energy_at_25_C_kJ_per_mol": {"ωB97M-V": -53.9, "PBE0-D3(BJ)": -61.9, "r²SCAN-D4": -64.4, "LC-ωPBE-D3(BJ)": -65.3, "ωB97M-V in C-PCM": -36.3}, "energy_without_thermal_terms_by_ωB97M-V_kJ_per_mol": -139.3, "centre": "Si6", "centre's_charge": 1.73, "centre's_neighbours": [{"atoms": "Si6–N5", "group": "NH₂(Si), which leaves", "length_ang": 1.976, "bond_order": 0.45, "charge": -0.91, "hydrogen_bonds_accepted": 0}, {"atoms": "Si6–N7", "group": "NH₂", "length_ang": 1.765, "bond_order": 0.72, "charge": -0.99, "hydrogen_bonds_accepted": 1, "angle_from_the_leaving_atom": 89}, {"atoms": "Si6–N8", "group": "NH₃", "length_ang": 1.964, "bond_order": 0.46, "charge": -0.77, "hydrogen_bonds_accepted": 0, "angle_from_the_leaving_atom": 178}, {"atoms": "Si6–N9", "group": "NH₂", "length_ang": 1.711, "bond_order": 0.85, "charge": -1.03, "hydrogen_bonds_accepted": 0, "angle_from_the_leaving_atom": 92}, {"atoms": "Si6–O18", "group": "OH", "length_ang": 1.67, "bond_order": 0.69, "charge": -0.88, "hydrogen_bonds_accepted": 1, "angle_from_the_leaving_atom": 88}]}, {"point": "held point 1", "what": "No lower saddle was found for this part, in which Si6–N5 breaks. In its place this is the structure relaxed with N5–Si6 held apart, from which DFT falls to the bonded side when it's let go.", "force_left_on_that_bond_eV_per_ang": 0.05, "free_energy_at_25_C_kJ_per_mol": {"ωB97M-V": -26.8, "PBE0-D3(BJ)": -34.0, "r²SCAN-D4": -39.1, "LC-ωPBE-D3(BJ)": -30.9, "ωB97M-V in C-PCM": -9.1}, "energy_without_thermal_terms_by_ωB97M-V_kJ_per_mol": -96.4, "centre": "Si6", "centre's_charge": 1.83, "centre's_neighbours": [{"atoms": "Si6–N5", "group": "NH₂(Si), which leaves", "length_ang": 3.418, "bond_order": 0, "charge": -1.02, "hydrogen_bonds_accepted": 0}, {"atoms": "Si6–N7", "group": "NH₂", "length_ang": 1.72, "bond_order": 0.79, "charge": -1.0, "hydrogen_bonds_accepted": 1, "angle_from_the_leaving_atom": 71}, {"atoms": "Si6–N8", "group": "NH₃", "length_ang": 1.832, "bond_order": 0.57, "charge": -0.8, "hydrogen_bonds_accepted": 0, "angle_from_the_leaving_atom": 171}, {"atoms": "Si6–N9", "group": "NH₂", "length_ang": 1.688, "bond_order": 0.88, "charge": -1.04, "hydrogen_bonds_accepted": 0, "angle_from_the_leaving_atom": 75}, {"atoms": "Si6–O18", "group": "OH", "length_ang": 1.626, "bond_order": 0.79, "charge": -0.91, "hydrogen_bonds_accepted": 1, "angle_from_the_leaving_atom": 84}]}, {"point": "the products' complex", "molecules": "SiH₁₀N₃O₂⁺ + SiC₃H₁₂N⁺ + HPO₄²⁻ + 2 H₂O", "free_energy_at_25_C_kJ_per_mol": {"ωB97M-V": -118.2, "PBE0-D3(BJ)": -124.0, "r²SCAN-D4": -134.1, "LC-ωPBE-D3(BJ)": -127.6, "ωB97M-V in C-PCM": -100.8}, "energy_without_thermal_terms_by_ωB97M-V_kJ_per_mol": -208.1, "centre": "Si6", "centre's_charge": 1.78, "centre's_neighbours": [{"atoms": "Si6–N5", "group": "NH₃(Si), which leaves", "length_ang": 6.819, "bond_order": 0, "charge": -0.8, "hydrogen_bonds_accepted": 0}, {"atoms": "Si6–N7", "group": "NH₃", "length_ang": 1.967, "bond_order": 0.43, "charge": -0.76, "hydrogen_bonds_accepted": 0}, {"atoms": "Si6–N8", "group": "NH₂", "length_ang": 1.708, "bond_order": 0.85, "charge": -1.04, "hydrogen_bonds_accepted": 0}, {"atoms": "Si6–N9", "group": "NH₃", "length_ang": 1.975, "bond_order": 0.44, "charge": -0.77, "hydrogen_bonds_accepted": 0}, {"atoms": "Si6–O10", "group": "OH", "length_ang": 1.672, "bond_order": 0.69, "charge": -0.92, "hydrogen_bonds_accepted": 1}, {"atoms": "Si6–O16", "group": "OH", "length_ang": 1.663, "bond_order": 0.71, "charge": -0.96, "hydrogen_bonds_accepted": 0}]}], "another_path": {"mechanism": "associative: the centre takes a new group, and the bond breaks afterwards", "points": ["the reactants' complex", {"point": "saddle 3", "what": "Between the two ends of its descents, Si6–O10 forms.", "unstable_mode_per_cm": "129i", "that_mode_mostly_changes": ["Si6–O10"], "free_energy_at_25_C_kJ_per_mol": {"ωB97M-V": 14.9, "PBE0-D3(BJ)": 4.2, "r²SCAN-D4": 3.5, "LC-ωPBE-D3(BJ)": 3.8, "ωB97M-V in C-PCM": 40.2}, "energy_without_thermal_terms_by_ωB97M-V_kJ_per_mol": -70.5, "centre": "Si6", "centre's_charge": 1.75, "centre's_neighbours": [{"atoms": "Si6–N5", "group": "NH(Si), which leaves", "length_ang": 1.678, "bond_order": 0.86, "charge": -1.19, "hydrogen_bonds_accepted": 0}, {"atoms": "Si6–N7", "group": "NH₃", "length_ang": 1.878, "bond_order": 0.53, "charge": -0.78, "hydrogen_bonds_accepted": 0, "angle_from_the_leaving_atom": 103}, {"atoms": "Si6–N8", "group": "NH₂", "length_ang": 1.681, "bond_order": 0.93, "charge": -1.01, "hydrogen_bonds_accepted": 0, "angle_from_the_leaving_atom": 126}, {"atoms": "Si6–N9", "group": "NH₃", "length_ang": 1.83, "bond_order": 0.6, "charge": -0.79, "hydrogen_bonds_accepted": 0, "angle_from_the_leaving_atom": 109}, {"atoms": "Si6–O10", "group": "OH₂", "length_ang": 2.367, "bond_order": 0.18, "charge": -0.76, "hydrogen_bonds_accepted": 0, "angle_from_the_leaving_atom": 86}]}, {"point": "intermediate 3", "what": "an adduct", "molecules": "Si₂C₃H₂₀N₄O²⁺ + HPO₄²⁻ + 3 H₂O", "free_energy_at_25_C_kJ_per_mol": {"ωB97M-V": 6.0, "PBE0-D3(BJ)": -6.0, "r²SCAN-D4": -8.1, "LC-ωPBE-D3(BJ)": -7.7, "ωB97M-V in C-PCM": 32.7}, "energy_without_thermal_terms_by_ωB97M-V_kJ_per_mol": -83.5, "centre": "Si6", "centre's_charge": 1.74, "centre's_neighbours": [{"atoms": "Si6–N5", "group": "NH(Si), which leaves", "length_ang": 1.7, "bond_order": 0.81, "charge": -1.2, "hydrogen_bonds_accepted": 0}, {"atoms": "Si6–N7", "group": "NH₃", "length_ang": 1.945, "bond_order": 0.47, "charge": -0.78, "hydrogen_bonds_accepted": 0, "angle_from_the_leaving_atom": 95}, {"atoms": "Si6–N8", "group": "NH₂", "length_ang": 1.695, "bond_order": 0.91, "charge": -1.01, "hydrogen_bonds_accepted": 0, "angle_from_the_leaving_atom": 127}, {"atoms": "Si6–N9", "group": "NH₃", "length_ang": 1.855, "bond_order": 0.57, "charge": -0.79, "hydrogen_bonds_accepted": 0, "angle_from_the_leaving_atom": 110}, {"atoms": "Si6–O10", "group": "OH₂", "length_ang": 1.959, "bond_order": 0.37, "charge": -0.71, "hydrogen_bonds_accepted": 0, "angle_from_the_leaving_atom": 95}]}, {"point": "saddle 4", "what": "Between the two ends of its descents, H36 moves from O10 to O15 and H40 moves from O18 to O10.", "unstable_mode_per_cm": "567i", "that_mode_mostly_changes": ["O10–H40", "O18–H40"], "free_energy_at_25_C_kJ_per_mol": {"ωB97M-V": -3.9, "PBE0-D3(BJ)": -15.6, "r²SCAN-D4": -21.7, "LC-ωPBE-D3(BJ)": -17.9, "ωB97M-V in C-PCM": 23.0}, "energy_without_thermal_terms_by_ωB97M-V_kJ_per_mol": -78.0, "note": "By ωB97M-V, with the thermal terms, it lies under a neighbouring minimum, and so is no barrier from that side.", "centre": "Si6", "centre's_charge": 1.73, "centre's_neighbours": [{"atoms": "Si6–N5", "group": "NH(Si), which leaves", "length_ang": 1.714, "bond_order": 0.82, "charge": -1.16, "hydrogen_bonds_accepted": 0}, {"atoms": "Si6–N7", "group": "NH₃", "length_ang": 1.862, "bond_order": 0.54, "charge": -0.8, "hydrogen_bonds_accepted": 0, "angle_from_the_leaving_atom": 113}, {"atoms": "Si6–N8", "group": "NH₃", "length_ang": 1.981, "bond_order": 0.45, "charge": -0.77, "hydrogen_bonds_accepted": 0, "angle_from_the_leaving_atom": 92}, {"atoms": "Si6–N9", "group": "NH₂", "length_ang": 1.704, "bond_order": 0.86, "charge": -1.03, "hydrogen_bonds_accepted": 0, "angle_from_the_leaving_atom": 130}, {"atoms": "Si6–O18", "group": "OH₂", "length_ang": 1.82, "bond_order": 0.48, "charge": -0.76, "hydrogen_bonds_accepted": 0, "angle_from_the_leaving_atom": 93}], "other_changing_bonds": [{"atoms": "O10–H36", "length_ang": 1.046, "bond_order": 0.62}, {"atoms": "O10–H40", "length_ang": 1.217, "bond_order": 0.41}, {"atoms": "O15–H36", "length_ang": 1.465, "bond_order": 0.22}, {"atoms": "O18–H40", "length_ang": 1.196, "bond_order": 0.43}]}, {"point": "intermediate 4", "what": "an adduct", "molecules": "Si₂C₃H₁₉N₄O⁺ + H₂PO₄⁻ + 3 H₂O", "free_energy_at_25_C_kJ_per_mol": {"ωB97M-V": -65.9, "PBE0-D3(BJ)": -72.4, "r²SCAN-D4": -75.1, "LC-ωPBE-D3(BJ)": -76.2, "ωB97M-V in C-PCM": -41.6}, "energy_without_thermal_terms_by_ωB97M-V_kJ_per_mol": -161.3, "centre": "Si6", "centre's_charge": 1.73, "centre's_neighbours": [{"atoms": "Si6–N5", "group": "NH(Si), which leaves", "length_ang": 1.754, "bond_order": 0.7, "charge": -1.15, "hydrogen_bonds_accepted": 1}, {"atoms": "Si6–N7", "group": "NH₃", "length_ang": 1.989, "bond_order": 0.43, "charge": -0.75, "hydrogen_bonds_accepted": 0, "angle_from_the_leaving_atom": 93}, {"atoms": "Si6–N8", "group": "NH₂", "length_ang": 1.709, "bond_order": 0.86, "charge": -1.02, "hydrogen_bonds_accepted": 0, "angle_from_the_leaving_atom": 124}, {"atoms": "Si6–N9", "group": "NH₃", "length_ang": 1.975, "bond_order": 0.45, "charge": -0.76, "hydrogen_bonds_accepted": 0, "angle_from_the_leaving_atom": 92}, {"atoms": "Si6–O10", "group": "OH", "length_ang": 1.676, "bond_order": 0.7, "charge": -0.9, "hydrogen_bonds_accepted": 1, "angle_from_the_leaving_atom": 112}]}, {"point": "saddle 5", "what": "Between the two ends of its descents, H28 moves from O15 to N5.", "unstable_mode_per_cm": "1004i", "that_mode_mostly_changes": ["N5–H28", "O15–H28"], "free_energy_at_25_C_kJ_per_mol": {"ωB97M-V": -56.0, "PBE0-D3(BJ)": -68.1, "r²SCAN-D4": -73.5, "LC-ωPBE-D3(BJ)": -70.8, "ωB97M-V in C-PCM": -26.8}, "energy_without_thermal_terms_by_ωB97M-V_kJ_per_mol": -146.7, "centre": "Si6", "centre's_charge": 1.73, "centre's_neighbours": [{"atoms": "Si6–N5", "group": "NH(Si), which leaves", "length_ang": 1.786, "bond_order": 0.64, "charge": -1.07, "hydrogen_bonds_accepted": 1}, {"atoms": "Si6–N7", "group": "NH₃", "length_ang": 1.978, "bond_order": 0.44, "charge": -0.75, "hydrogen_bonds_accepted": 0, "angle_from_the_leaving_atom": 92}, {"atoms": "Si6–N8", "group": "NH₂", "length_ang": 1.704, "bond_order": 0.87, "charge": -1.02, "hydrogen_bonds_accepted": 0, "angle_from_the_leaving_atom": 123}, {"atoms": "Si6–N9", "group": "NH₃", "length_ang": 1.965, "bond_order": 0.46, "charge": -0.76, "hydrogen_bonds_accepted": 0, "angle_from_the_leaving_atom": 92}, {"atoms": "Si6–O10", "group": "OH", "length_ang": 1.669, "bond_order": 0.72, "charge": -0.9, "hydrogen_bonds_accepted": 1, "angle_from_the_leaving_atom": 110}], "other_changing_bonds": [{"atoms": "N5–H28", "length_ang": 1.328, "bond_order": 0.39}, {"atoms": "O15–H28", "length_ang": 1.194, "bond_order": 0.45}]}, {"point": "intermediate 5", "what": "an adduct", "molecules": "Si₂C₃H₂₀N₄O²⁺ + HPO₄²⁻ + 3 H₂O", "free_energy_at_25_C_kJ_per_mol": {"ωB97M-V": -67.3, "PBE0-D3(BJ)": -76.6, "r²SCAN-D4": -81.8, "LC-ωPBE-D3(BJ)": -82.1, "ωB97M-V in C-PCM": -37.4}, "energy_without_thermal_terms_by_ωB97M-V_kJ_per_mol": -167.6, "centre": "Si6", "centre's_charge": 1.74, "centre's_neighbours": [{"atoms": "Si6–N5", "group": "NH₂(Si), which leaves", "length_ang": 1.839, "bond_order": 0.56, "charge": -0.96, "hydrogen_bonds_accepted": 0}, {"atoms": "Si6–N7", "group": "NH₃", "length_ang": 1.955, "bond_order": 0.47, "charge": -0.77, "hydrogen_bonds_accepted": 0, "angle_from_the_leaving_atom": 90}, {"atoms": "Si6–N8", "group": "NH₂", "length_ang": 1.698, "bond_order": 0.89, "charge": -1.02, "hydrogen_bonds_accepted": 0, "angle_from_the_leaving_atom": 121}, {"atoms": "Si6–N9", "group": "NH₃", "length_ang": 1.966, "bond_order": 0.45, "charge": -0.75, "hydrogen_bonds_accepted": 0, "angle_from_the_leaving_atom": 90}, {"atoms": "Si6–O16", "group": "OH", "length_ang": 1.648, "bond_order": 0.76, "charge": -0.92, "hydrogen_bonds_accepted": 1, "angle_from_the_leaving_atom": 110}]}, {"point": "saddle 6", "what": "Between the two ends of its descents, H44 moves from N7 to O15.", "unstable_mode_per_cm": "931i", "that_mode_mostly_changes": ["N7–H44", "O15–H44"], "free_energy_at_25_C_kJ_per_mol": {"ωB97M-V": -42.7, "PBE0-D3(BJ)": -53.9, "r²SCAN-D4": -61.4, "LC-ωPBE-D3(BJ)": -56.0, "ωB97M-V in C-PCM": -19.0}, "energy_without_thermal_terms_by_ωB97M-V_kJ_per_mol": -127.3, "centre": "Si6", "centre's_charge": 1.74, "centre's_neighbours": [{"atoms": "Si6–N5", "group": "NH₂(Si), which leaves", "length_ang": 1.98, "bond_order": 0.46, "charge": -0.91, "hydrogen_bonds_accepted": 0}, {"atoms": "Si6–N7", "group": "NH₂", "length_ang": 1.806, "bond_order": 0.63, "charge": -0.9, "hydrogen_bonds_accepted": 1, "angle_from_the_leaving_atom": 89}, {"atoms": "Si6–N8", "group": "NH₃", "length_ang": 1.948, "bond_order": 0.47, "charge": -0.77, "hydrogen_bonds_accepted": 0, "angle_from_the_leaving_atom": 177}, {"atoms": "Si6–N9", "group": "NH₂", "length_ang": 1.7, "bond_order": 0.88, "charge": -1.02, "hydrogen_bonds_accepted": 0, "angle_from_the_leaving_atom": 92}, {"atoms": "Si6–O18", "group": "OH", "length_ang": 1.664, "bond_order": 0.7, "charge": -0.89, "hydrogen_bonds_accepted": 1, "angle_from_the_leaving_atom": 91}], "other_changing_bonds": [{"atoms": "N7–H44", "length_ang": 1.306, "bond_order": 0.41}, {"atoms": "O15–H44", "length_ang": 1.204, "bond_order": 0.43}]}, "intermediate 2", "held point 1", "the products' complex"]}, "other_minima": [{"point": "intermediate 6", "what": "an adduct", "molecules": "Si₂C₃H₂₁PN₄O₅ + 3 H₂O", "free_energy_at_25_C_kJ_per_mol": {"ωB97M-V": -100.2, "PBE0-D3(BJ)": -106.8, "r²SCAN-D4": -111.2, "LC-ωPBE-D3(BJ)": -120.1, "ωB97M-V in C-PCM": -62.8}, "energy_without_thermal_terms_by_ωB97M-V_kJ_per_mol": -207.4, "centre": "Si6", "centre's_charge": 1.73, "centre's_neighbours": [{"atoms": "Si6–N5", "group": "NH₂(Si), which leaves", "length_ang": 1.956, "bond_order": 0.48, "charge": -0.9, "hydrogen_bonds_accepted": 0}, {"atoms": "Si6–N7", "group": "NH₃", "length_ang": 1.947, "bond_order": 0.48, "charge": -0.75, "hydrogen_bonds_accepted": 0, "angle_from_the_leaving_atom": 90}, {"atoms": "Si6–N8", "group": "NH₃", "length_ang": 1.944, "bond_order": 0.48, "charge": -0.75, "hydrogen_bonds_accepted": 0, "angle_from_the_leaving_atom": 90}, {"atoms": "Si6–N9", "group": "NH₃", "length_ang": 1.927, "bond_order": 0.49, "charge": -0.76, "hydrogen_bonds_accepted": 0, "angle_from_the_leaving_atom": 176}, {"atoms": "Si6–O11", "group": "O(P)", "length_ang": 1.71, "bond_order": 0.59, "charge": -1.01, "hydrogen_bonds_accepted": 0, "angle_from_the_leaving_atom": 91}, {"atoms": "Si6–O17", "group": "OH", "length_ang": 1.729, "bond_order": 0.62, "charge": -0.95, "hydrogen_bonds_accepted": 0, "angle_from_the_leaving_atom": 91}]}], "ways_into_side_wells": [{"from": "intermediate 4", "to": "an adduct", "point": "saddle 7", "what": "Between the two ends of its descents, H30 moves from O11 to N7.", "unstable_mode_per_cm": "787i", "that_mode_mostly_changes": ["N7–H30", "O11–H30"], "free_energy_at_25_C_kJ_per_mol": {"ωB97M-V": -57.2, "PBE0-D3(BJ)": -68.3, "r²SCAN-D4": -74.1, "LC-ωPBE-D3(BJ)": -67.9, "ωB97M-V in C-PCM": -40.2}, "energy_without_thermal_terms_by_ωB97M-V_kJ_per_mol": -135.5, "centre": "Si6", "centre's_charge": 1.75, "centre's_neighbours": [{"atoms": "Si6–N5", "group": "NH(Si), which leaves", "length_ang": 1.716, "bond_order": 0.83, "charge": -1.16, "hydrogen_bonds_accepted": 0}, {"atoms": "Si6–N7", "group": "NH₂", "length_ang": 1.79, "bond_order": 0.65, "charge": -0.93, "hydrogen_bonds_accepted": 1, "angle_from_the_leaving_atom": 120}, {"atoms": "Si6–N8", "group": "NH₃", "length_ang": 1.996, "bond_order": 0.43, "charge": -0.76, "hydrogen_bonds_accepted": 0, "angle_from_the_leaving_atom": 91}, {"atoms": "Si6–N9", "group": "NH₃", "length_ang": 1.959, "bond_order": 0.46, "charge": -0.76, "hydrogen_bonds_accepted": 0, "angle_from_the_leaving_atom": 94}, {"atoms": "Si6–O16", "group": "OH", "length_ang": 1.653, "bond_order": 0.75, "charge": -0.94, "hydrogen_bonds_accepted": 0, "angle_from_the_leaving_atom": 123}], "other_changing_bonds": [{"atoms": "N7–H30", "length_ang": 1.365, "bond_order": 0.36}, {"atoms": "O11–H30", "length_ang": 1.16, "bond_order": 0.48}]}, {"from": "an adduct", "to": "an adduct", "point": "saddle 8", "what": "Between the two ends of its descents, Si6–O11 forms.", "unstable_mode_per_cm": "73i", "that_mode_mostly_changes": ["Si6–O11"], "free_energy_at_25_C_kJ_per_mol": {"ωB97M-V": -34.3, "PBE0-D3(BJ)": -40.7, "r²SCAN-D4": -46.6, "LC-ωPBE-D3(BJ)": -48.0, "ωB97M-V in C-PCM": -6.2}, "energy_without_thermal_terms_by_ωB97M-V_kJ_per_mol": -119.7, "centre": "Si6", "centre's_charge": 1.76, "centre's_neighbours": [{"atoms": "Si6–N5", "group": "NH(Si), which leaves", "length_ang": 1.7, "bond_order": 0.81, "charge": -1.19, "hydrogen_bonds_accepted": 0}, {"atoms": "Si6–N7", "group": "NH₃", "length_ang": 1.927, "bond_order": 0.49, "charge": -0.77, "hydrogen_bonds_accepted": 0, "angle_from_the_leaving_atom": 102}, {"atoms": "Si6–N8", "group": "NH₃", "length_ang": 1.89, "bond_order": 0.54, "charge": -0.78, "hydrogen_bonds_accepted": 0, "angle_from_the_leaving_atom": 105}, {"atoms": "Si6–N9", "group": "NH₃", "length_ang": 1.946, "bond_order": 0.47, "charge": -0.76, "hydrogen_bonds_accepted": 0, "angle_from_the_leaving_atom": 101}, {"atoms": "Si6–O10", "group": "OH", "length_ang": 1.665, "bond_order": 0.74, "charge": -0.88, "hydrogen_bonds_accepted": 1, "angle_from_the_leaving_atom": 111}, {"atoms": "Si6–O11", "group": "O(P)", "length_ang": 2.956, "bond_order": 0.05, "charge": -1.12, "hydrogen_bonds_accepted": 1, "angle_from_the_leaving_atom": 165}], "other_imaginary_modes_counted_as_real_per_cm": ["11i"]}], "net_reaction": {"about": "That bond's reaction with the neutral reagent, between separate molecules in the continuum with no explicit water, each at 1 mol/L but for water, which is pure. Against eight measured equilibria, ωB97M-V's net reactions are 28 kJ/mol (109%) too favourable for the four in which HF replaces a borate's OH, and 6 (47%) off on average for the rest.", "smiles": "C[Si](C)(C)N[Si](N)(N)N + O >> C[Si](C)(C)N + N[Si](N)(N)O", "free_energy_at_25_C_kJ_per_mol": {"ωB97M-V": -42.0, "PBE0-D3(BJ)": -38.6, "r²SCAN-D4": -45.1, "LC-ωPBE-D3(BJ)": -37.1, "CCSD(T)": -41.1, "ωB97M-V in C-PCM": -47.4}, "energy_without_thermal_terms_by_ωB97M-V_kJ_per_mol": -22.6}, "other_saddles_or_held_points": {"about": "These are the structures' own B3LYP-D4 energies, with no thermal terms, above the reactants' complex. None is on the paths above.", "list": [{"between": ["intermediate 6", "an adduct"], "is_a_saddle": true, "energy_kJ_per_mol": -61.8, "changing_bonds_ang": ["N–H 1.41", "O–H 1.13"]}, {"between": ["intermediate 6", "an adduct"], "is_a_saddle": true, "energy_kJ_per_mol": -55.7, "changing_bonds_ang": ["N–H 1.27", "O–H 1.24", "O–H 1.49", "O–H 1.05"]}, {"between": ["an adduct", "an adduct"], "is_a_saddle": true, "energy_kJ_per_mol": -34.1, "changing_bonds_ang": ["N–H 1.46", "O–H 1.10"]}, {"between": ["the products' complex", "an adduct"], "is_a_saddle": true, "energy_kJ_per_mol": -32.0, "changing_bonds_ang": ["N–Si 3.06"]}, {"between": ["an adduct", "an adduct"], "is_a_saddle": true, "energy_kJ_per_mol": -14.4, "changing_bonds_ang": ["N–H 1.32", "O–H 1.03", "O–H 1.19", "O–H 1.55"]}, {"between": ["an adduct", "an adduct"], "is_a_saddle": true, "energy_kJ_per_mol": -10.2, "changing_bonds_ang": ["Si–O 2.79"]}, {"between": ["an adduct", "an adduct"], "is_a_saddle": true, "energy_kJ_per_mol": -8.9, "changing_bonds_ang": ["O–H 1.23", "O–H 1.19"]}, {"between": ["intermediate 6", "intermediate 5"], "is_a_saddle": true, "energy_kJ_per_mol": -2.3, "changing_bonds_ang": ["Si–O 2.85"]}, {"between": ["an adduct", "an adduct"], "is_a_saddle": true, "energy_kJ_per_mol": 5.5, "changing_bonds_ang": ["O–H 3.05"]}, {"between": ["intermediate 5", "an adduct"], "is_a_saddle": true, "energy_kJ_per_mol": 7.0, "changing_bonds_ang": ["Si–O 2.73"]}, {"between": ["intermediate 5", "an adduct"], "is_a_saddle": true, "energy_kJ_per_mol": 7.9, "changing_bonds_ang": ["Si–O 2.87"]}, {"between": ["intermediate 5", "an adduct"], "is_a_saddle": true, "energy_kJ_per_mol": 9.0, "changing_bonds_ang": ["Si–O 2.79"]}, {"between": ["intermediate 4", "intermediate 1"], "is_a_saddle": true, "energy_kJ_per_mol": 23.4, "changing_bonds_ang": ["N–H 1.32", "O–H 1.46", "O–H 1.20", "O–H 1.05"]}, {"between": ["the reactants' complex", "intermediate 4"], "is_a_saddle": true, "energy_kJ_per_mol": 26.2, "changing_bonds_ang": ["Si–O 2.48"]}]}, "starts_in_the_search": 26264, "doubts": ["Some of these results are doubtful; see the notes after them."], "series": ["Si(NH₂)₃ bound to N, in which what changes is the group that leaves", "Si(NH₂)₃–NHSi(CH₃)₃ with each etchant"], "structures_ang": {"the separate cluster": ["C 1.235 0.379 2.155", "Si -0.045 -0.573 1.170", "C -0.104 -2.341 1.786", "C -1.716 0.245 1.397", "N 0.370 -0.636 -0.523", "Si 0.193 0.530 -1.779", "N 1.139 -0.093 -3.084", "N 0.550 2.041 -1.030", "N -1.343 0.819 -2.511", "H 0.979 0.383 3.228", "H 2.234 -0.076 2.045", "H 1.301 1.427 1.822", "H -0.340 -2.372 2.862", "H -0.872 -2.925 1.252", "H 0.867 -2.844 1.640", "H -1.987 0.292 2.465", "H -1.710 1.275 1.005", "H -2.504 -0.315 0.868", "H 0.616 -1.569 -0.855", "H 1.123 0.389 -3.980", "H 2.072 -0.453 -2.896", "H 0.415 2.905 -1.552", "H 1.350 2.121 -0.409", "H -2.069 1.285 -1.971", "H -1.752 0.103 -3.107"], "the reactants' complex": ["C 0.564 -2.052 -2.125", "Si 1.213 -0.317 -1.887", "C 2.976 -0.371 -1.263", "C 1.138 0.635 -3.494", "N 0.174 0.448 -0.694", "Si 0.012 2.052 -0.199", "N 1.336 2.985 -0.683", "N -0.054 1.981 1.641", "N -1.510 2.771 -0.554", "O 1.890 -3.221 1.513", "O -1.294 -1.869 0.891", "P -1.269 -1.393 2.408", "O -2.302 -2.358 3.183", "O -1.842 -0.010 2.557", "O 0.133 -1.626 2.902", "O 2.069 0.284 2.517", "O -3.511 1.105 0.686", "O -3.391 -1.284 -0.551", "H -0.485 -2.043 -2.462", "H 1.163 -2.581 -2.886", "H 0.617 -2.632 -1.190", "H 3.359 0.642 -1.057", "H 3.646 -0.844 -2.001", "H 3.038 -0.953 -0.327", "H 1.763 0.146 -4.260", "H 1.503 1.666 -3.367", "H 0.105 0.683 -3.875", "H -0.399 -0.231 -0.184", "H 2.300 2.684 -0.559", "H 1.264 3.992 -0.803", "H 0.829 1.567 2.012", "H -0.186 2.898 2.084", "H -1.705 3.690 -0.153", "H -1.781 2.782 -1.539", "H 1.235 -2.656 1.987", "H 2.015 -2.780 0.660", "H -2.145 -1.694 0.373", "H -2.025 -3.289 3.213", "H -0.805 1.344 1.996", "H 2.558 0.016 1.724", "H 1.397 -0.429 2.652", "H -2.977 0.722 1.423", "H -2.872 1.703 0.224", "H -3.552 -0.373 -0.179", "H -4.193 -1.790 -0.352"], "saddle 1": ["C -2.307 -1.771 1.539", "Si -0.488 -1.351 1.699", "C -0.131 -0.860 3.473", "C 0.565 -2.825 1.229", "N -0.066 -0.063 0.610", "Si -0.472 1.587 0.631", "N 1.036 2.253 1.591", "N -1.608 2.150 1.763", "N -0.061 2.404 -0.863", "O -2.390 1.146 -0.544", "O 0.729 0.808 -2.841", "P 1.837 -0.331 -2.698", "O 2.221 -0.514 -1.257", "O 3.150 0.291 -3.409", "O 1.368 -1.531 -3.468", "O -0.936 -2.702 -2.618", "O -1.915 -0.124 -2.848", "O 3.371 1.455 0.159", "H -2.935 -0.900 1.790", "H -2.588 -2.594 2.218", "H -2.550 -2.078 0.509", "H -0.714 0.027 3.765", "H 0.938 -0.621 3.604", "H -0.386 -1.677 4.169", "H 0.337 -3.687 1.876", "H 0.389 -3.131 0.185", "H 1.638 -2.593 1.336", "H 0.675 -0.298 -0.061", "H 1.099 1.822 2.519", "H 1.031 3.269 1.737", "H -2.613 2.141 1.630", "H -1.334 2.595 2.634", "H 0.537 1.409 -2.023", "H 0.616 3.164 -0.773", "H -2.982 0.577 -0.028", "H 3.054 0.411 -4.369", "H 1.926 2.017 1.097", "H -1.021 0.245 -3.015", "H -2.222 0.633 -1.386", "H -0.056 -2.337 -2.898", "H -0.815 -2.970 -1.695", "H -1.726 -1.083 -2.712", "H -0.861 2.771 -1.379", "H 2.978 0.739 -0.407", "H 3.682 2.126 -0.467"], "intermediate 1": ["C 2.761 0.551 1.230", "Si 0.975 0.246 1.684", "C 0.335 1.661 2.727", "C 0.835 -1.360 2.628", "N 0.121 0.156 0.131", "Si -1.559 0.471 -0.291", "N -2.395 -0.670 -1.351", "N -2.336 1.917 0.193", "N -2.208 -0.521 1.257", "O 2.584 1.238 -2.320", "O 0.599 -0.456 -3.042", "P 0.551 -1.940 -2.702", "O 0.907 -2.099 -1.140", "O -0.966 -2.424 -2.806", "O 1.412 -2.867 -3.490", "O -1.242 -3.224 0.553", "O -0.987 1.317 -1.926", "O 0.831 3.183 -1.581", "H 3.391 0.578 2.135", "H 2.878 1.513 0.706", "H 3.144 -0.248 0.573", "H -0.712 1.522 3.041", "H 0.945 1.758 3.641", "H 0.398 2.611 2.172", "H -0.187 -1.577 2.974", "H 1.480 -1.303 3.521", "H 1.177 -2.210 2.017", "H 0.723 0.657 -0.525", "H -3.113 -1.249 -0.917", "H -2.827 -0.210 -2.154", "H -2.211 2.792 -0.308", "H -2.646 2.073 1.147", "H -3.233 -0.540 1.278", "H -1.892 -1.507 1.192", "H 1.915 0.551 -2.580", "H 3.050 0.859 -1.559", "H -0.381 2.113 -1.790", "H 0.622 -1.285 -0.601", "H -1.556 -1.805 -2.244", "H -0.821 -3.685 1.294", "H -0.504 -3.009 -0.050", "H -0.431 0.661 -2.460", "H -1.921 -0.163 2.172", "H 0.930 3.376 -0.635", "H 1.563 2.547 -1.796"], "saddle 2": ["C -2.364 0.552 1.743", "Si -1.905 1.400 0.153", "C -1.779 3.248 0.387", "C -3.134 1.017 -1.197", "N -0.323 0.762 -0.434", "Si 1.175 0.868 0.554", "N 1.111 1.629 2.082", "N 2.594 0.257 -0.244", "N 1.586 2.665 -0.264", "O 0.854 -0.768 1.344", "O -0.942 -2.415 0.807", "P -1.108 -2.744 -0.668", "O -0.707 -1.485 -1.511", "O -0.421 -3.983 -1.170", "O -2.682 -2.999 -0.953", "O 2.672 -2.640 1.452", "O 2.300 -3.615 -1.046", "O 1.886 -1.258 -2.550", "H -1.607 0.713 2.526", "H -3.320 0.966 2.103", "H -2.489 -0.530 1.597", "H -1.082 3.513 1.197", "H -1.445 3.746 -0.539", "H -2.769 3.658 0.648", "H -3.263 -0.069 -1.330", "H -4.116 1.450 -0.947", "H -2.811 1.443 -2.161", "H -0.544 -0.478 -0.947", "H 0.851 1.119 2.919", "H 1.169 2.630 2.236", "H 3.040 -0.574 0.140", "H 3.320 0.913 -0.527", "H 0.858 3.363 -0.088", "H 2.457 3.059 0.108", "H 1.625 -1.409 1.456", "H 0.048 -1.395 1.112", "H -3.252 -2.283 -0.626", "H 1.339 -3.851 -1.060", "H 2.327 -2.818 -1.623", "H 3.609 -2.429 1.576", "H 2.598 -3.025 0.535", "H 1.702 2.624 -1.282", "H -0.150 1.224 -1.335", "H 0.934 -1.404 -2.358", "H 2.157 -0.648 -1.818"], "intermediate 2": ["C -2.902 -3.222 0.637", "Si -1.946 -1.749 1.257", "C -1.385 -1.975 3.017", "C -2.905 -0.172 1.050", "N -0.393 -1.730 0.269", "Si -0.045 -0.539 -1.269", "N 1.594 -1.190 -1.354", "N 0.345 0.691 -2.750", "N -1.381 -1.175 -2.128", "O -0.354 3.286 -1.021", "O 3.059 1.966 0.591", "P 2.814 0.837 1.576", "O 3.618 0.837 2.835", "O 1.261 0.844 1.986", "O 3.049 -0.558 0.834", "O 1.638 4.232 0.555", "O 2.814 2.026 -2.081", "O -0.175 0.747 -0.212", "H -3.804 -3.360 1.256", "H -3.231 -3.097 -0.407", "H -2.300 -4.143 0.703", "H -0.826 -2.916 3.141", "H -0.734 -1.142 3.329", "H -2.254 -2.001 3.694", "H -3.130 0.035 -0.007", "H -3.860 -0.281 1.591", "H -2.368 0.691 1.469", "H 0.376 -1.537 0.922", "H 2.152 -0.938 -2.169", "H 1.672 -2.201 -1.237", "H 0.474 0.205 -3.643", "H -0.395 1.383 -2.898", "H -1.917 -1.984 -1.834", "H -1.602 -0.915 -3.084", "H 0.656 0.843 1.186", "H -0.260 1.677 -0.554", "H 1.221 1.222 -2.565", "H -0.218 -2.696 -0.033", "H 3.570 1.550 -2.455", "H 1.348 4.444 1.455", "H 2.174 3.396 0.644", "H 0.325 3.709 -0.431", "H 2.920 1.947 -1.097", "H 2.505 -0.722 -0.016", "H -1.201 3.675 -0.755"], "held point 1": ["C -0.975 -2.380 2.490", "Si -2.407 -2.374 1.283", "C -3.461 -0.840 1.456", "C -3.461 -3.896 1.594", "N -1.728 -2.339 -0.327", "Si 0.571 -0.191 -1.663", "N 1.275 -0.971 -0.302", "N 1.973 0.737 -2.391", "N 0.078 -1.158 -2.955", "O -0.686 1.516 1.416", "O 3.399 2.091 -0.489", "P 3.012 2.140 0.977", "O 4.007 2.675 1.952", "O 1.650 2.988 1.110", "O 2.610 0.670 1.462", "O 2.898 4.003 -2.343", "O 0.451 3.709 -1.106", "O -0.462 0.956 -1.151", "H -1.337 -2.475 3.527", "H -0.301 -3.231 2.291", "H -0.379 -1.455 2.422", "H -2.871 0.075 1.294", "H -4.286 -0.849 0.725", "H -3.906 -0.786 2.463", "H -2.869 -4.819 1.468", "H -3.870 -3.894 2.619", "H -4.309 -3.940 0.890", "H -1.167 -3.143 -0.610", "H 1.988 -1.672 -0.516", "H 0.575 -1.416 0.298", "H 2.638 0.126 -2.881", "H 1.670 1.440 -3.078", "H -0.636 -1.871 -2.823", "H 0.063 -0.797 -3.908", "H 0.159 2.006 1.529", "H -0.612 0.739 1.990", "H 2.523 1.260 -1.650", "H -2.372 -2.116 -1.086", "H 1.227 3.284 0.238", "H 3.213 3.397 -1.626", "H 3.296 4.864 -2.147", "H 1.224 3.859 -1.702", "H 0.072 2.847 -1.367", "H 2.101 0.109 0.795", "H -0.575 1.121 -0.166"], "the products' complex": ["C 2.314 2.011 1.426", "Si 3.091 1.301 -0.102", "C 2.031 1.479 -1.616", "C 4.847 1.847 -0.358", "N 3.174 -0.510 0.214", "Si -3.601 -0.209 -0.492", "N -5.216 -1.226 -0.018", "N -4.515 0.718 -1.599", "N -1.975 0.809 -0.965", "O -2.872 -1.663 -0.879", "O -1.354 -2.509 1.326", "P -0.149 -1.412 1.435", "O -0.804 -0.033 1.518", "O 0.686 -1.557 0.150", "O 0.616 -1.813 2.683", "O -3.429 0.203 1.109", "O 3.201 -1.198 3.002", "O -0.516 -1.609 -2.191", "H 1.327 1.560 1.609", "H 2.947 1.838 2.310", "H 2.180 3.099 1.308", "H 1.014 1.101 -1.428", "H 2.457 0.925 -2.468", "H 1.957 2.541 -1.901", "H 5.297 1.341 -1.228", "H 5.461 1.627 0.530", "H 4.883 2.934 -0.538", "H 2.209 -0.952 0.128", "H -5.942 -0.641 0.408", "H -4.992 -1.953 0.667", "H -5.505 0.582 -1.778", "H -4.126 1.458 -2.175", "H -1.256 0.609 -0.248", "H -2.134 1.821 -0.949", "H 3.806 -1.007 -0.423", "H -1.959 -2.312 0.572", "H -5.646 -1.700 -0.819", "H -2.059 -1.653 -1.449", "H -0.308 -2.456 -2.613", "H 3.463 -0.731 1.191", "H -2.479 0.171 1.409", "H 2.228 -1.405 2.904", "H 3.234 -0.396 3.544", "H -0.011 -1.609 -1.323", "H -1.577 0.581 -1.881"], "saddle 3": ["C -0.056 -0.782 3.462", "Si -0.396 -1.330 1.705", "C 0.740 -2.736 1.236", "C -2.189 -1.841 1.551", "N -0.076 -0.031 0.578", "Si -0.799 1.476 0.427", "N -2.334 1.112 -0.592", "N -1.597 2.306 1.652", "N 0.015 2.384 -0.938", "O 1.060 2.316 1.627", "O 0.919 0.710 -2.811", "P 1.901 -0.423 -2.493", "O 2.315 -0.446 -1.024", "O 3.223 0.009 -3.363", "O 1.445 -1.782 -2.996", "O -0.989 -2.704 -2.408", "O -1.665 -0.070 -3.027", "O 3.304 1.482 0.443", "H 0.993 -0.463 3.578", "H -0.246 -1.602 4.175", "H -0.700 0.067 3.743", "H 1.798 -2.440 1.331", "H 0.570 -3.060 0.197", "H 0.570 -3.603 1.896", "H -2.427 -2.664 2.246", "H -2.866 -1.001 1.785", "H -2.412 -2.181 0.526", "H 0.785 -0.171 0.024", "H -2.109 0.642 -1.510", "H -2.898 1.942 -0.815", "H -1.137 2.681 2.474", "H -2.600 2.468 1.643", "H 0.408 1.708 -1.684", "H 0.806 2.953 -0.618", "H 1.130 3.276 1.743", "H 3.947 -0.632 -3.277", "H -2.961 0.471 -0.092", "H -0.717 0.224 -3.041", "H 1.931 2.030 1.228", "H -0.051 -2.398 -2.568", "H -1.053 -2.841 -1.451", "H -1.591 -1.031 -2.822", "H -0.621 3.024 -1.430", "H 2.955 0.775 -0.181", "H 3.672 2.172 -0.129"], "intermediate 3": ["C -2.257 -1.834 1.213", "Si -0.465 -1.413 1.557", "C -0.280 -1.074 3.392", "C 0.654 -2.824 1.055", "N 0.028 -0.024 0.633", "Si -0.541 1.578 0.641", "N 1.016 2.311 1.546", "N -1.574 2.281 1.786", "N -0.024 2.456 -0.908", "O -2.151 1.191 -0.407", "O 0.766 0.663 -2.774", "P 1.807 -0.439 -2.520", "O 2.388 -0.390 -1.115", "O 3.101 -0.074 -3.463", "O 1.311 -1.813 -2.942", "O -1.136 -2.717 -2.430", "O -1.786 -0.062 -2.569", "O 3.335 1.827 -0.053", "H -2.927 -1.014 1.522", "H -2.558 -2.736 1.773", "H -2.423 -2.024 0.140", "H -0.902 -0.216 3.696", "H 0.767 -0.838 3.644", "H -0.589 -1.945 3.995", "H 0.391 -3.741 1.608", "H 0.572 -3.040 -0.022", "H 1.708 -2.588 1.273", "H 0.908 -0.161 0.113", "H 1.130 1.863 2.460", "H 0.972 3.322 1.719", "H -2.588 2.279 1.727", "H -1.240 2.711 2.643", "H 0.346 1.758 -1.634", "H 0.711 3.159 -0.783", "H -2.890 0.791 0.079", "H 2.882 -0.070 -4.409", "H 1.900 2.136 1.019", "H -0.837 0.199 -2.749", "H -2.027 0.622 -1.274", "H -0.192 -2.416 -2.577", "H -1.150 -3.088 -1.536", "H -1.725 -1.043 -2.456", "H -0.812 2.938 -1.354", "H 2.997 1.002 -0.512", "H 3.384 2.499 -0.748"], "saddle 4": ["C -1.110 -2.005 3.050", "Si -1.420 -2.623 1.311", "C -3.051 -3.537 1.235", "C -0.047 -3.797 0.808", "N -1.581 -1.283 0.190", "Si -0.698 0.170 -0.028", "N 0.111 0.278 -1.702", "N -2.253 1.072 -0.859", "N -0.532 1.511 1.011", "O 2.741 0.880 1.127", "O 1.088 2.768 -2.265", "P 2.398 3.181 -1.598", "O 3.248 4.131 -2.405", "O 1.878 3.966 -0.252", "O 3.195 1.960 -1.092", "O -1.360 3.695 -1.763", "O 2.896 -0.564 -2.023", "O 0.832 -0.524 0.672", "H -1.052 -2.852 3.755", "H -0.164 -1.445 3.115", "H -1.924 -1.340 3.381", "H -3.037 -4.410 1.908", "H -3.888 -2.888 1.538", "H -3.255 -3.902 0.214", "H -0.066 -4.690 1.455", "H 0.958 -3.354 0.898", "H -0.181 -4.132 -0.234", "H -2.483 -1.310 -0.283", "H 0.437 1.265 -1.915", "H -0.504 -0.003 -2.473", "H -2.658 0.565 -1.653", "H -2.016 2.026 -1.200", "H 0.195 1.583 1.715", "H -1.121 2.336 0.983", "H 3.514 0.336 1.346", "H 2.950 1.361 0.222", "H -3.010 1.182 -0.178", "H 1.153 -1.356 0.293", "H 0.975 -0.285 -1.789", "H 1.790 0.152 0.908", "H 3.050 0.383 -1.769", "H -1.327 4.307 -1.014", "H 3.136 -0.616 -2.960", "H 2.605 4.376 0.244", "H -0.412 3.430 -1.923"], "intermediate 4": ["C 0.193 -3.201 0.834", "Si -0.968 -1.922 0.123", "C -1.685 -2.528 -1.495", "C -2.350 -1.566 1.328", "N -0.098 -0.405 -0.142", "Si 1.335 -0.230 -1.138", "N 0.284 0.398 -2.706", "N 1.964 -1.479 -2.122", "N 2.525 -0.825 0.321", "O 1.969 1.318 -1.042", "O 2.405 1.736 1.578", "P 1.193 2.068 2.421", "O 0.473 3.375 1.831", "O 1.382 2.298 3.884", "O 0.113 0.886 2.246", "O -2.199 1.830 -0.695", "O -2.537 1.830 2.105", "O 0.170 3.344 -0.842", "H 0.648 -2.859 1.778", "H 0.998 -3.472 0.132", "H -0.374 -4.121 1.054", "H -2.266 -3.455 -1.350", "H -0.890 -2.735 -2.230", "H -2.359 -1.770 -1.929", "H -3.032 -0.796 0.933", "H -1.960 -1.212 2.295", "H -2.940 -2.480 1.510", "H 0.110 0.392 1.354", "H -0.314 1.198 -2.478", "H 0.885 0.700 -3.479", "H 2.623 -2.178 -1.796", "H 1.652 -1.672 -3.068", "H 3.496 -0.929 0.009", "H 2.256 -1.717 0.744", "H -0.336 -0.328 -3.078", "H 2.265 1.565 -0.126", "H 0.365 3.389 0.839", "H 2.538 -0.114 1.070", "H -0.800 0.301 -0.408", "H -1.437 2.435 -0.808", "H -2.385 1.855 0.269", "H -2.523 2.741 2.433", "H -1.626 1.498 2.262", "H 0.869 2.687 -1.082", "H 0.368 4.153 -1.338"], "saddle 5": ["C 0.190 -3.162 0.881", "Si -0.983 -1.909 0.153", "C -1.655 -2.476 -1.492", "C -2.377 -1.555 1.337", "N -0.114 -0.353 -0.097", "Si 1.339 -0.211 -1.127", "N 0.276 0.394 -2.682", "N 1.924 -1.497 -2.080", "N 2.514 -0.792 0.337", "O 1.962 1.335 -1.040", "O 2.427 1.751 1.543", "P 1.180 1.985 2.386", "O 0.473 3.345 1.872", "O 1.391 2.162 3.860", "O 0.141 0.832 2.110", "O -2.173 1.778 -0.709", "O -2.456 1.775 2.085", "O 0.139 3.369 -0.831", "H 0.635 -2.802 1.823", "H 0.998 -3.436 0.185", "H -0.373 -4.081 1.111", "H -2.240 -3.403 -1.368", "H -0.847 -2.676 -2.212", "H -2.320 -1.710 -1.925", "H -3.062 -0.794 0.930", "H -2.002 -1.197 2.307", "H -2.957 -2.476 1.511", "H 0.089 0.252 1.068", "H -0.315 1.202 -2.468", "H 0.885 0.683 -3.455", "H 2.580 -2.196 -1.747", "H 1.609 -1.699 -3.024", "H 3.476 -0.924 0.009", "H 2.240 -1.668 0.790", "H -0.348 -0.329 -3.056", "H 2.263 1.589 -0.122", "H 0.343 3.389 0.889", "H 2.558 -0.055 1.063", "H -0.833 0.310 -0.439", "H -1.444 2.423 -0.819", "H -2.366 1.800 0.255", "H -2.405 2.691 2.398", "H -1.535 1.429 2.184", "H 0.846 2.723 -1.073", "H 0.328 4.181 -1.323"], "intermediate 5": ["C 0.837 2.343 -1.944", "Si 1.747 1.055 -0.963", "C 2.579 -0.192 -2.057", "C 2.882 1.799 0.305", "N 0.424 0.182 -0.025", "Si 0.750 -1.262 1.066", "N 0.581 -2.451 -0.477", "N 2.333 -1.816 1.327", "N 0.944 -0.066 2.614", "O -1.147 2.221 1.236", "O -2.556 -2.521 0.091", "P -2.798 -1.401 -0.920", "O -1.527 -1.000 -1.662", "O -3.751 -2.003 -2.106", "O -3.538 -0.214 -0.301", "O -0.656 -1.807 1.730", "O -2.711 0.163 2.278", "O -2.751 2.235 -1.030", "H 0.097 1.879 -2.616", "H 1.549 2.916 -2.561", "H 0.310 3.049 -1.283", "H 3.302 0.329 -2.707", "H 3.132 -0.948 -1.478", "H 1.850 -0.702 -2.707", "H 3.645 2.414 -0.200", "H 3.402 1.025 0.889", "H 2.326 2.450 0.998", "H -0.084 0.927 0.511", "H 0.402 -3.415 -0.180", "H -0.216 -2.159 -1.077", "H 2.782 -2.533 0.766", "H 2.934 -1.500 2.083", "H 1.031 -0.618 3.474", "H 0.128 0.539 2.752", "H -1.706 1.585 1.741", "H -1.679 2.375 0.420", "H -3.088 1.321 -0.806", "H 1.409 -2.483 -1.078", "H 1.763 0.550 2.583", "H -4.627 -2.270 -1.783", "H -1.371 -2.180 1.118", "H -2.008 -0.514 2.322", "H -3.087 0.026 1.369", "H -0.306 -0.132 -0.716", "H -3.531 2.807 -0.999"], "saddle 6": ["C -3.110 -3.179 -0.252", "Si -2.319 -1.916 0.862", "C -2.203 -2.531 2.614", "C -3.158 -0.263 0.769", "N -0.567 -1.766 0.305", "Si 0.085 -0.457 -1.030", "N 1.762 -1.082 -0.795", "N 0.803 0.855 -2.277", "N -0.971 -1.065 -2.215", "O 0.704 0.085 2.428", "O 3.156 1.930 -1.053", "P 3.496 1.740 0.421", "O 4.941 1.899 0.802", "O 2.685 2.843 1.278", "O 2.939 0.347 0.899", "O 1.947 4.114 -2.018", "O 0.322 3.476 0.162", "O -0.263 0.805 -0.002", "H -4.099 -3.445 0.158", "H -3.268 -2.809 -1.277", "H -2.507 -4.101 -0.301", "H -1.676 -3.498 2.664", "H -1.664 -1.809 3.249", "H -3.213 -2.669 3.034", "H -3.155 0.142 -0.253", "H -4.206 -0.391 1.087", "H -2.685 0.470 1.439", "H -0.011 -1.591 1.153", "H 2.341 -1.052 -1.639", "H 1.831 -2.039 -0.442", "H 1.087 0.470 -3.183", "H 0.127 1.599 -2.476", "H -1.553 -1.887 -2.102", "H -0.988 -0.726 -3.172", "H 1.604 0.266 2.060", "H 0.617 0.643 3.214", "H 1.642 1.312 -1.861", "H -0.273 -2.704 0.003", "H 1.781 3.062 0.911", "H 2.457 4.917 -1.835", "H 2.501 3.364 -1.668", "H 0.745 3.784 -0.672", "H 0.036 2.550 -0.018", "H 2.391 -0.335 0.072", "H -0.114 0.637 0.958"], "intermediate 6": ["C -1.213 -2.754 0.242", "Si -2.107 -1.191 0.691", "C -3.951 -1.464 0.628", "C -1.620 -0.414 2.304", "N -1.825 0.054 -0.643", "Si -0.094 0.802 -1.163", "N 0.121 -0.636 -2.457", "N -0.272 2.188 0.189", "N 1.548 1.621 -1.751", "O 2.913 -1.371 -2.849", "O 0.694 -0.167 0.004", "P 2.140 -0.658 0.504", "O 3.114 0.499 0.216", "O 2.500 -1.907 -0.300", "O 1.989 -0.945 1.994", "O 1.580 1.062 3.679", "O -0.863 1.806 -2.343", "O 2.279 2.708 1.517", "H -1.474 -3.068 -0.783", "H -0.122 -2.651 0.311", "H -1.534 -3.557 0.925", "H -4.265 -1.851 -0.356", "H -4.251 -2.199 1.393", "H -4.502 -0.528 0.822", "H -2.138 0.550 2.441", "H -0.538 -0.250 2.375", "H -1.928 -1.075 3.130", "H 2.678 1.937 1.028", "H -0.379 -0.458 -3.333", "H -0.214 -1.536 -2.101", "H -0.862 1.904 0.976", "H -0.683 3.047 -0.188", "H 1.796 1.374 -2.713", "H 1.496 2.644 -1.738", "H 3.524 -0.622 -2.891", "H 0.639 2.442 0.625", "H -1.792 1.641 -2.551", "H -2.444 0.848 -0.432", "H 1.114 -0.810 -2.708", "H -2.257 -0.335 -1.492", "H 1.745 0.286 3.063", "H 2.833 -1.586 -1.869", "H 2.335 1.328 -1.131", "H 2.265 0.995 4.361", "H 2.029 2.299 2.376"], "saddle 7": ["C 0.059 -3.563 0.410", "Si 1.472 -2.589 1.164", "C 3.051 -3.578 1.010", "C 1.105 -2.266 2.972", "N 1.782 -1.090 0.303", "Si 0.966 0.368 -0.086", "N 0.217 0.584 -1.698", "N 2.655 1.159 -0.797", "N -0.767 -0.285 0.554", "O -1.320 2.968 1.721", "O -1.496 2.436 -1.802", "P -2.939 1.946 -1.393", "O -2.957 1.579 0.077", "O -3.452 0.891 -2.336", "O -3.869 3.247 -1.637", "O 0.924 1.669 0.932", "O -0.579 4.645 -0.415", "O -2.042 -1.435 -1.944", "H 0.072 -4.588 0.817", "H 0.163 -3.631 -0.685", "H -0.933 -3.141 0.636", "H 3.279 -3.802 -0.046", "H 2.959 -4.536 1.547", "H 3.909 -3.031 1.436", "H 0.199 -1.656 3.123", "H 0.952 -3.220 3.504", "H 1.947 -1.740 3.452", "H 0.073 2.033 1.289", "H -0.380 -0.212 -1.964", "H -0.680 1.612 -1.745", "H 3.110 0.614 -1.537", "H 3.347 1.277 -0.050", "H -1.520 0.423 0.454", "H -0.757 -0.539 1.545", "H 2.490 2.096 -1.178", "H -1.994 2.482 1.179", "H 0.865 0.734 -2.473", "H -1.078 3.720 1.137", "H -2.607 -0.645 -2.140", "H 2.754 -1.093 -0.006", "H -1.121 5.407 -0.668", "H -3.695 3.971 -1.013", "H -0.902 3.902 -0.980", "H -2.155 -2.028 -2.701", "H -1.109 -1.099 0.031"], "saddle 8": ["C 1.673 2.482 -1.832", "Si -0.079 2.884 -1.307", "C -1.263 2.417 -2.680", "C -0.239 4.699 -0.893", "N -0.480 2.002 0.151", "Si -0.465 0.322 0.408", "N 1.310 0.026 1.097", "N -1.030 0.108 2.199", "N -2.299 -0.147 -0.043", "O -0.064 -0.494 -0.987", "O -0.867 -2.411 1.461", "P 0.272 -3.425 1.362", "O 0.344 -4.397 2.530", "O -0.049 -4.359 0.067", "O 1.622 -2.732 1.099", "O 0.706 -3.243 4.930", "O -1.178 -2.847 -1.895", "O 2.212 -1.867 -1.335", "H 2.391 2.755 -1.042", "H 1.947 3.031 -2.749", "H 1.787 1.405 -2.037", "H -1.029 2.965 -3.608", "H -1.206 1.339 -2.900", "H -2.302 2.652 -2.397", "H 0.001 5.320 -1.773", "H 0.450 4.983 -0.080", "H -1.265 4.945 -0.574", "H -0.717 2.583 0.955", "H 1.527 0.515 1.970", "H 2.003 0.354 0.416", "H -1.019 -0.937 2.319", "H -0.415 0.528 2.903", "H -2.441 -0.036 -1.052", "H -3.017 0.422 0.417", "H -0.832 -1.961 -1.636", "H 0.849 -0.849 -1.142", "H 1.497 -1.001 1.238", "H -2.495 -1.131 0.177", "H 2.070 -2.294 -0.440", "H -0.433 -3.839 -0.687", "H 1.661 -3.110 5.016", "H 0.591 -3.669 4.035", "H -0.828 -3.006 -2.784", "H 3.075 -1.430 -1.279", "H -1.976 0.448 2.402"]}, "notes_on_the_results": {"doubts": ["A side branch leads to intermediate 6, with another of the molecules bound to the centre. By our calculation of a like case, in which that molecule is the etchant, breaking the named bond from there, or one like it, is easier than returning to the path. That rival reaction may well be the main one, and the barrier leaves its branch out.", "The highest point of the climb is held point 1, and no saddle, so the barrier is only a rough one."]}, "run_times": ["search by a learned potential (OrbMol-v2) plus a model of solvation, 3 runs (45 atoms): 1,214 to 1,734 s each on 32 vCPUs (AMD EPYC, Intel Xeon).", "convergence of saddles, with the descents to their ends, by B3LYP-D4 in C-PCM water, in PySCF, 29 runs (45 atoms): 699 to 3,491 s each on 16 vCPUs (AMD EPYC, Intel Xeon).", "relaxation of the lowest candidates by B3LYP-D4 in C-PCM water, in PySCF, 12 runs (45 atoms): 1,017 to 2,285 s each on 16 vCPUs (AMD EPYC, Intel Xeon).", "vibrations by B3LYP-D4 in C-PCM water, in PySCF, 36 runs (45 atoms): 1,247 to 2,894 s each on 32 vCPUs (AMD EPYC, Intel Xeon).", "def2-TZVPD single points in PySCF, in four functionals in SMD water, and in ωB97M-V also in C-PCM and a vacuum, 24 runs (45 atoms): 965 to 1,847 s each on 16 vCPUs (AMD EPYC, Intel Xeon).", "search by a learned potential (OrbMol-v2) plus a model of solvation, 6 runs (12 to 45 atoms): 29 to 1,599 s each on 16 vCPUs (AMD EPYC, Intel Xeon).", "relaxed scan of a bond by B3LYP-D4 in C-PCM water, in PySCF (45 atoms): 4,658 s on 16 vCPUs (AMD EPYC).", "relaxation of the lowest candidates by B3LYP-D4 in C-PCM water, in PySCF, 3 runs (20 to 25 atoms): 146 to 354 s each on 8 vCPUs (AMD EPYC).", "vibrations by B3LYP-D4 in C-PCM water, in PySCF, 3 runs (20 to 25 atoms): 343 to 541 s each on 16 vCPUs (AMD EPYC, Intel Xeon).", "def2-TZVPD single points in PySCF, in four functionals in SMD water, and in ωB97M-V also in C-PCM and a vacuum, 6 runs (3 to 25 atoms): 18 to 712 s each on 4 vCPUs (AMD EPYC, Intel Xeon).", "search by a learned potential (OrbMol-v2) plus a model of solvation (3 atoms): 10 s on 4 vCPUs (AMD EPYC).", "relaxation of the lowest candidates by B3LYP-D4 in C-PCM water, in PySCF, 3 runs (3 to 16 atoms): 17 to 146 s each on 4 vCPUs (AMD EPYC).", "vibrations by B3LYP-D4 in C-PCM water, in PySCF, 3 runs (3 to 16 atoms): 7 to 258 s each on 4 vCPUs (AMD EPYC)."]}